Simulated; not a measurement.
{"formula": "RhSnF6", "space_group": "P-1", "property": "magnetic ordering temperature, exchange couplings and magnons", "method": {"name": "r²SCAN fit to collinear orders' energies, with a classical Monte Carlo", "program": "The DFT code and UppASD 6.0.2", "known_error": "On insulators in our tests, it came within a quarter of the measured ordering temperature for 8 of 17, and was mostly too high."}, "notes": ["These values belong to the calculated collinear order, which may well not be the real one, and another order would have others.", "The couplings are from the energies of collinear orders, with the relaxed crystal held. 40 runs were made, in cells of up to 32 atoms. The k-meshes have 24 to 60 points.", "The model leaves out anisotropy, which can hold a collinear order against a small gain.", "The Curie–Weiss temperature is much rougher than an ordering temperature, and can have the wrong sign where couplings compete.", "A coupling's neighbours are the number of such pairs that an atom of its first site has, on average.", "With the same couplings, quantum spins S would have mean-field and Curie–Weiss temperatures (S + 1)/S times as large as these classical ones.", "The values leave out spin–orbit coupling.", "The remaining notes are on the crystal's structure and ground state.", "The magnetic orders were compared without spin–orbit coupling, which is strong on Rh, and can change which is lowest.", "r²SCAN can choose the wrong magnetic order, or give one to a crystal that really has none."], "caution": "Some of these results are doubtful; see the notes after them.", "values": {"curie_temperature_K": null, "mean_field_temperature_K": null, "curie_weiss_temperature_K": 0.86, "model_keeps_the_order": false, "magnon_bandwidth_meV": null, "mean_spins_with_what_they_induce_μB": {"Rh": 1.0}, "chief_couplings": [{"pair": "Rh–Rh", "distance_Å": 5.06, "neighbours": 2, "J_meV": -0.03}, {"pair": "Rh–Rh", "distance_Å": 5.14, "neighbours": 2, "J_meV": -0.01}, {"pair": "Rh–Rh", "distance_Å": 5.22, "neighbours": 2, "J_meV": 0.14}, {"pair": "Rh–Rh", "distance_Å": 5.53, "neighbours": 2, "J_meV": -0.11}, {"pair": "Rh–Rh", "distance_Å": 5.68, "neighbours": 2, "J_meV": -0.08}, {"pair": "Rh–Rh", "distance_Å": 5.79, "neighbours": 2, "J_meV": 0.2}, {"pair": "Rh–Rh", "distance_Å": 7.53, "neighbours": 2, "J_meV": 0.01}]}, "structure": {"cell": {"a": 5.062, "b": 5.143, "c": 5.526, "alpha": 64.27, "beta": 89.51, "gamma": 61.48}, "sites": [["Rh", "1a", 0, 0, 0], ["Sn", "1f", 0.5, 0, 0.5], ["F", "2i", 0.1121, 0.143, 0.2566], ["F", "2i", 0.2493, 0.1573, 0.7436], ["F", "2i", 0.4301, 0.45, 0.2736]], "relaxed_in": "r²SCAN", "starting_structure": "a calculated one from the Alexandria database"}, "ground_state": {"method": "r²SCAN", "program": "dft", "energy_above_hull_meV_per_atom": 53, "magnetic_order": "ferromagnetic", "kind_of_order_is_decided_in_this_method": false}, "notes_on_the_results": {"notes": ["They are fitted to E = −Σ J e·e over pairs of unit vectors, so a positive J favours parallel spins. There are 16 couplings, out to 9.3 Å, which take in those of longer bonds. Of the couplings, 9 are too small to tell from none, and taken as none. The fit misses the energies by 0.01 meV per spin, where those energies span 0.87 meV per spin. One of the orders lies 0.25 meV per spin below the calculated order.", "All of one atom's couplings add up to: Rh +0.22 meV.", "Cooled in UppASD, the model ends in a spiral with a period of about 9.3 Å, 0.25 meV per spin below this order. That gain is 68.9% of the cooled state's energy. In that state the Rh–Rh pairs at 5.53 Å that are parallel in this order have a mean cosine of 0.00, and the Rh–Rh pairs at 5.68 Å that are parallel in this order have a mean cosine of −0.97.", "In a classical Monte Carlo (UppASD) the cooled state orders at 1.6 K, against 2.8 K in mean field. Since that state isn't the collinear order that was calculated, neither of its temperatures is given as a value.", "The remaining notes are on the crystal's structure and ground state.", "The magnetic order is undecided, since the lowest states are too close to rank with confidence.", "The gap depends on the order: in r²SCAN and on the same k-points, another state, with opposed spins and no net moment, has a gap that is 0.20 eV wider.", "Without a U, the gap in r²SCAN of a compound with moments on an open d shell can be several times too narrow."]}, "run_times": {"this_property": ["r²SCAN single point, 40 runs (spin-polarised): from 7 s (16 atoms, 48 k-points) to 20 s (32 atoms, 24 k-points) on 16 vCPUs (AMD EPYC), summing to 7.7 min.", "UppASD, classical Heisenberg Monte Carlo temperature scan with the model's ground state (1 spin and 7 couplings per cell, supercells of some thousands of spins): 37 s on 16 vCPUs (AMD EPYC).", "Together these used 2.2 vCPU-hours."]}}